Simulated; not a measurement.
{"formula": "Fe2(HPO3)3", "space_group": "P6_3/m", "property": "magnetic ground state among collinear orders", "method": {"name": "r²SCAN+U (U = 2.5 eV on Fe)", "program": "dft", "known_error": "On oxides and halides with a U in our tests, it told rightly whether a magnet has a net moment or is an antiferromagnet in 158 of 184, missed measured ordered moments by 0.3 μB on average, and gave an order to 10 of 11 that really have none. Its competing phases and elements may have used one too. Put on one zero, their energies agreed within 0.13 meV per atom in nine of ten, but about one magnetic run in fifty ended in another state."}, "notes": ["The moments are spins alone, and a site's is that within a sphere whose radius is about 0.4 of its atom's shortest bond.", "A label such as O2 counts that element's sites, in the structure's order.", "In our tests on oxides, the gap in r²SCAN with a U missed measured ones by 0.5 eV on average, and was about as often too wide as too narrow."], "caution": "Some of these results are doubtful; see the notes after them.", "structure": {"cell": {"a": 8.055, "c": 7.4}, "sites": [["Fe", "4f", "1/3", "2/3", 0.0483], ["H", "6h", 0.0244, 0.1824, 0.25], ["P", "6h", 0.3554, 0.0465, 0.25], ["O", "6h", 0.1282, 0.5139, 0.25], ["O", "12i", 0.1632, 0.7308, 0.5779]], "relaxed_in": "r²SCAN+U (U = 2.5 eV on Fe)", "starting_structure": "a measured one from the Crystallography Open Database"}, "values": {"magnetic_order": "antiferromagnetic", "kind_of_order_is_decided_in_this_method": true, "net_moment_μB_per_formula_unit": 0.0, "site_moments_μB": {"Fe": [4.01, -4.01], "O2": [0.08, -0.08]}, "list_of_orders": [{"order": "the ground state's order (spins opposed in all of the Fe–Fe pairs at 2.98 Å, all at 4.42 Å and none at 4.71 Å)", "energy_meV_per_magnetic_atom": -10.6}, {"order": "spins opposed in none of the Fe–Fe pairs at 2.98 Å, none at 4.42 Å and all at 4.71 Å", "energy_meV_per_magnetic_atom": -9.4}, {"order": "spins opposed in none of the Fe–Fe pairs at 2.98 Å, all at 4.42 Å and half at 4.71 Å", "energy_meV_per_magnetic_atom": -9.3}, {"order": "spins opposed in all of the Fe–Fe pairs at 2.98 Å, all at 4.42 Å and 1/3 at 4.71 Å", "energy_meV_per_magnetic_atom": -8.3}, {"order": "parallel spins", "energy_meV_per_magnetic_atom": 0}]}, "ground_state": {"method": "r²SCAN+U", "program": "dft", "energy_above_hull_meV_per_atom": 65}, "notes_on_the_results": {"notes": ["By their coarse meshes of k-points, the list's energies can be several meV off.", "Spins are opposed in all of the Fe–Fe pairs at 2.98 Å. The spins form alternating (111) layers, 1.8 Å apart.", "This is the lowest state found from 12 collinear starts. The list's distances and energies, per Fe, are from rougher runs with fewer k-points, on the structure relaxed from parallel spins. With the full k-points, and relaxed only where that promised a gain, this state lies 10.6 meV per Fe below parallel spins. Relaxing this order promised next to no gain, so its structure is the one to which the parallel start relaxed. The list leaves out further states, from −6.3 up."]}}